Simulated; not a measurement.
{"formula": "CaLa2SnO", "space_group": "P4/mmm", "property": "magnetic ground state among collinear orders", "method": {"name": "r²SCAN+rVV10", "program": "dft", "known_error": "On metals with no moment on V to Ni or in an f shell in our tests, it told rightly whether a magnet has a net moment or is an antiferromagnet in 4 of 7, gave moments to 7 of 18 that have no magnetic order, and made weak magnets' moments several times too large. Its competing phases and elements may have used any of our builds. Put on one zero, their energies agreed within 0.13 meV per atom in nine of ten, but about one magnetic run in fifty ended in another state."}, "notes": ["The moments are spins alone, and a site's is that within a sphere whose radius is about 0.4 of its atom's shortest bond.", "The values with spin–orbit coupling rest on a further run, with no atom moved and the spins started along c. All the others leave it out.", "The polarisation is averaged over about 0.1 eV.", "This is the lowest state found from seven collinear starts."], "caution": "Some of these results are doubtful; see the notes after them.", "values": {"magnetic_order": "ferromagnetic", "kind_of_order_is_decided_in_this_method": false, "net_moment_μB_per_formula_unit": 0.6, "magnetisation_T": 0.057, "site_moments_μB": {"Ca": 0.05, "La": 0.06}, "spin_polarisation_at_fermi_level_percent": 17, "with_spin_orbit": {"net_spin_moment_μB_per_formula_unit": 0.5}, "without_it_on_the_same_k_points": {"net_spin_moment_μB_per_formula_unit": 0.5}}, "structure": {"cell": {"a": 5.074, "c": 4.787}, "sites": [["Ca", "1a", 0, 0, 0], ["La", "2e", 0, 0.5, 0.5], ["Sn", "1c", 0.5, 0.5, 0], ["O", "1b", 0, 0, 0.5]], "relaxed_in": "r²SCAN+rVV10", "starting_structure": "a calculated one from the Alexandria database"}, "ground_state": {"method": "r²SCAN+rVV10", "program": "dft", "energy_above_hull_meV_per_atom": 66}, "notes_on_the_results": {"notes": ["Its moments are too faint for the states to be ranked, so the kind of order isn't decided.", "The pairs that O bridges at over 140° are La–O–La at 5.07 Å (180°). DFT often gives a metal weak moments that the real one lacks, so this one's may not be real."]}}